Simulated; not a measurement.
{"formula": "Na2LiGaF6", "space_group": "P2_1/c", "property": "refractive index and optical absorption", "method": {"name": "r²SCAN by independent particles, moved to HSE06's gap, without excitons, local fields, phonons or spin–orbit coupling", "program": "dft", "known_error": "In our tests on 54 crystals with direct gaps over 1.2 eV, it missed the refractive index measured below the gap by 3% on average, while Abbe numbers were about a quarter too high, and absorption near the edge was often only half the measured."}, "notes": ["The onsets rest on HSE06's gap, which is too narrow in such halides, and leave out excitons, which lower a real edge and so take back part of that error. In our tests on five, that gap lay from 1.5 eV under the measured edge of absorption to 0.3 above it.", "The remaining notes are on the crystal's structure and ground state.", "The gap of a halide in r²SCAN is typically 25 to 35% too narrow, by our tests."], "caution": "The crystal's structure or ground state is in some doubt; see the notes after the results.", "values": {"refractive_index_at_long_wavelengths": 1.39, "electronic_permittivity": 1.94, "refractive_index_at_589_nm": 1.4, "birefringence_at_long_wavelengths": 0.001, "birefringence_at_589_nm": 0.001, "abbe_number": 110, "onset_of_direct_absorption_at_1_per_μm_eV": 9.15, "onset_above_band_gap_eV": 0.18, "onset_of_direct_absorption_at_10_per_μm_eV": 9.39, "direct_absorption_at_589_nm_per_μm": 0, "efficiency_of_an_ideal_solar_cell_0.5_μm_thick_by_direct_absorption_percent": 0.0}, "structure": {"cell": {"a": 5.281, "b": 5.446, "c": 9.18, "beta": 124.8}, "sites": [["Na", "4e", 0.2345, 0.0549, 0.7491], ["Li", "2a", 0, 0, 0], ["Ga", "2d", 0.5, 0, 0.5], ["F", "4e", 0.1647, 0.1952, 0.454], ["F", "4e", 0.2594, 0.7137, 0.45], ["F", "4e", 0.3508, 0.0285, 0.2582]], "relaxed_in": "r²SCAN", "starting_structure": "a calculated one from the Alexandria database"}, "ground_state": {"method": "r²SCAN", "program": "dft", "energy_above_hull_meV_per_atom": 0, "magnetic_order": "none"}, "notes_on_the_results": {"notes": ["Every transition is moved up by 1.45 eV, which makes the least direct gap 9.00 eV, as in HSE06. The band gap in HSE06 is 8.97 eV, and without phonons nothing is absorbed between the two.", "The transition across r²SCAN's least direct gap, at Γ, is forbidden or nearly so: its Kane energy 2|p|²/m is under 0.01 eV. The first transition at that point whose mean Kane energy is 1 eV or more lies 0.17 eV higher.", "The polarisations' onsets lie close together: their spread, from where one reaches 1 per μm to where all do, is 0.06 eV.", "Up to 16 eV, the mean ε₂, smoothed by 0.1 eV, has peaks of 1.3 at 11.0 eV and 1.8 at 13.3 eV.", "The remaining notes are on the crystal's structure and ground state.", "Learned potentials relaxed some other structures of this formula and put them higher, and DFT didn't calculate them, so one may still be lower."]}, "run_times": {"this_property": ["HSE06 single point with band energies (20 atoms, 24 k-points, bands at 5 k-points): 14 s on 16 vCPUs (Intel Xeon).", "r²SCAN single point with independent-particle optics (20 atoms, 72 k-points, 138 bands, k·p interpolation between the k-points): 1.9 min on 4 vCPUs (Intel Xeon).", "r²SCAN single point with independent-particle optics (20 atoms, 72 k-points, 1 k-point for the optics, 43 empty bands): 34 s on 4 vCPUs (Intel Xeon).", "Together these used 13 vCPU-minutes."]}}